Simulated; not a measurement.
{"formula": "Ca2Zn3In", "space_group": "Cm", "property": "orbital make-up of the electronic states", "method": {"name": "r²SCAN, with Löwdin's projections of the states", "program": "our DFT code", "known_error": "In our tests on 61 crystals, our DFT code and VASP agreed within 0.05 eV on a centre and 1 point on a share nine times in ten, but another choice of orbitals often changes a share by 10 to 60% of itself, and typically moves a centre by 0.1 eV, or by 0.3 for an early metal's d and 0.7 for a metal's p."}, "notes": ["Our DFT code projects the states on free atoms' orbitals, made orthogonal by Löwdin's method, and our own script averages over energy, so counts and shares are approximate.", "A shell's centre is the mean energy of the middle 80% of its filled states, over all its element's atoms, and its marks are the means around their 10% and 90% points. Its count includes its share of the bonds, so a formally empty shell has one too.", "In our tests against measurement (in arXiv:1505.05245 and arXiv:2007.11150), r²SCAN put the d states of Zn and Cd 1.6 to 3.2 eV too high.", "Energies are from the Fermi level, and states are counted down to −17 eV. A shell may have gaps between its marks, so its centre is a mean and needn't be a level. Weight in a distant band can pull a mark far out, and the centre too.", "Densities of states are of both spins, and are converged to about 5%, except beside narrow peaks and in dips. Those at the Fermi level are averaged over about 0.1 eV, so beside a steep edge they take in its tail.", "The rest of the states lies in shells that aren't named, such as most elements' outer s, or in no orbital, as between the atoms. Most metals' empty p shells aren't projected on, so their neighbours' counts and shares take in part of that weight.", "The empty d shell of Ca is projected on for the shares, and not for the counts.", "The d shell of Ca is wide enough to take in part of the neighbours' states, so its weight at the Fermi level can be too high.", "These states are calculated without spin–orbit coupling, which would split In 5p."], "values": {"filled_shells": {"Zn 3d": {"electrons_per_atom": 10.0, "centre_eV": -7.29, "lower_mark_eV": -7.6, "upper_mark_eV": -7.0}, "In 5s": {"electrons_per_atom": 1.6, "centre_eV": -5.61, "lower_mark_eV": -7.8, "upper_mark_eV": -2.2}, "In 5p": {"electrons_per_atom": 3.6, "centre_eV": -1.97, "lower_mark_eV": -5.3, "upper_mark_eV": -0.4}}, "states_at_the_fermi_level_per_eV_per_atom": 0.42, "mean_states_per_eV_per_atom_in_ranges_from_the_fermi_level": {"−1.5 to 0 eV": 0.49, "−0.3 to 0 eV": 0.48, "0 to 0.3 eV": 0.4, "0 to 1.5 eV": 0.41}, "shares_at_the_fermi_level_percent": {"Ca 3d": 40, "In 5p": 19, "In 5s": 1, "Zn 3d": 1, "the rest": 39}, "states_at_the_fermi_level_per_eV_per_atom_of_its_element": {"Ca 3d": 0.5, "Zn 3d": 0.006, "In 5s": 0.027, "In 5p": 0.47}}, "structure": {"cell": {"a": 10.709, "b": 4.577, "c": 7.409, "beta": 132.61}, "sites": [["Ca", "2a", 0, 0, 0], ["Ca", "2a", 0.091, 0, 0.5953], ["Zn", "2a", 0.3699, 0, 0.1823], ["Zn", "2a", 0.3948, 0, 0.5985], ["Zn", "2a", 0.7101, 0, 0.0149], ["In", "2a", 0.7088, 0, 0.4044]], "relaxed_in": "r²SCAN", "starting_structure": "a guess, made by putting other elements into another crystal's structure, and relaxing or resizing it with learned potentials"}, "ground_state": {"method": "r²SCAN", "program": "our DFT code", "energy_above_hull_meV_per_atom": 7, "magnetic_order": "none"}, "notes_on_the_results": {"notes": ["Within 1.5 eV of the Fermi level the density of states, per eV and atom and averaged over about 0.1 eV, is highest (0.59) at −0.65 eV. Within 1.5 eV of the Fermi level it is lowest (0.30) at +1.00 eV."]}, "run_times": {"this_property": ["Our DFT code, r²SCAN single point with density of states, 2 runs (6 atoms, 9×9×9 k-mesh, 17×17×17 k-mesh for the density of states): 68 to 79 s each on 16 vCPUs (AMD EPYC).", "Of these, the runs added for the analysis of the shells (methods run: r²SCAN) used 18 vCPU-minutes.", "Of these, the runs added for the analysis of the Fermi level (methods run: r²SCAN) used 21 vCPU-minutes.", "A calculation may also rest on runs that weren't added for it."]}}